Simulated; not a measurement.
{"formula": "YAuZn3", "space_group": "P2_1/m", "property": "Bader charges", "method": {"name": "r²SCAN, with Bader's analysis of the density", "program": "our DFT code", "known_error": "In our tests on over 100 crystals, our DFT code's and VASP's mean charges of an element differed by 0.01 e in the median, and by about 0.3 e at most, in perchlorates, where our DFT code's match a calculation with all the electrons."}, "notes": ["Sites are numbered by element in the order of the structure's list, and are given only where an element's atoms differ by 0.05 e or more.", "A Bader charge is not an oxidation state: in a salt it's usually smaller, and in an alloy it also counts how the atoms share the space.", "Our own script averages the atoms' charges, and gives any maximum of the density on a bond between two like atoms of a non-metal or metalloid to those atoms.", "Electrons between the atoms, as in an electride, count as an atom's unless the density has a maximum there.", "The values leave out spin–orbit coupling."], "structure": {"cell": {"a": 5.628, "b": 5.309, "c": 5.992, "beta": 91.44}, "sites": [["Y", "2e", 0.1576, 0.25, 0.1635], ["Au", "2e", 0.6493, 0.25, 0.9539], ["Zn", "2e", 0.9431, 0.25, 0.6151], ["Zn", "4f", 0.3436, 0.0044, 0.6607]], "relaxed_in": "r²SCAN", "starting_structure": "a calculated one from the Alexandria database"}, "values": {"mean_charges_e": {"Y": 1.72, "Au": -1.31, "Zn": -0.14}, "charges_of_unlike_sites_e": {"Zn1": -0.29, "Zn2": -0.06}, "mean_basin_volumes_Å3": {"Y": 15.4, "Au": 24.8, "Zn": 16.4}}, "ground_state": {"method": "r²SCAN", "program": "our DFT code", "energy_above_hull_meV_per_atom": 39, "magnetic_order": "none"}, "run_times": {"this_property": ["Our DFT code, r²SCAN single point with Bader charges (10 atoms, 504 k-points): 11 s on 16 vCPUs (AMD EPYC)."]}}